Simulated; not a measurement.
{"formula": "CoAuS2", "space_group": "R-3m", "property": "Seebeck coefficient against doping and temperature", "of": {"carriers": "electrons"}, "method": {"name": "Boltzmann equation at a constant relaxation time, on r²SCAN's bands with spin–orbit coupling", "program": "The DFT code and BoltzTraP2 26.3.1", "known_error": "In our tests on 18 doped crystals with gaps under 1 eV in r²SCAN, it missed 76 measured coefficients by 24 μV/K in the median, and nine in ten by under 100."}, "notes": ["BoltzTraP2 interpolated the bands from 403 k-points that symmetry leaves distinct, and misses further points near the edges by about 1 meV.", "Each mass is that of one parabolic band with as many electrons and the same conductivity or Seebeck coefficient. Those are of the electrons alone, and count the undoped crystal's own among them.", "The values without an axis are for grains of all orientations side by side.", "While one sign of carrier conducts, the coefficient depends on how the relaxation time changes with energy, and not on its length. The second set of values has scattering in proportion to the density of states, which in doped crystals missed measurements by more, nearly always falling short, and sometimes had the wrong sign.", "Doping only moves the Fermi level in the static crystal's bands, which is crude at 10²¹ per cm³. Phonon drag and polarons are left out, and whether the crystal can be so doped or so heated isn't calculated.", "The remaining notes are on the crystal's structure and ground state.", "With spin–orbit coupling a gap in r²SCAN is usually too narrow, so it needn't be nearer the real one than the gap without."], "caution": "Some of these results are doubtful; see the notes after them.", "structure": {"cell": {"a": 3.358, "c": 20.705}, "sites": [["Co", "3a", 0, 0, 0], ["Au", "3b", 0, 0, 0.5], ["S", "6c", 0, 0, 0.3883]], "relaxed_in": "r²SCAN", "starting_structure": "a calculated one from the Open Quantum Materials Database"}, "values": {"net_doping_per_cm3": [1e+18, 1e+19, 1e+20, 1e+21], "seebeck_coefficient_microvolt_per_K": {"300 K": [-578, -381, -193, -64], "600 K": [-351, -465, -286, -126], "900 K": [-189, -283, -337, -171]}, "seebeck_coefficient_with_scattering_by_density_of_states_microvolt_per_K": {"300 K": [-525, -329, -148, -25], "600 K": [-151, -390, -224, -62], "900 K": [-42, -138, -258, -101]}, "seebeck_coefficient_by_axis_microvolt_per_K": {"a": {"300 K": [-579, -382, -194, -66], "600 K": [-393, -471, -290, -132], "900 K": [-225, -312, -345, -179]}, "c": {"300 K": [-578, -380, -192, -62], "600 K": [-307, -458, -281, -118], "900 K": [-149, -250, -327, -162]}}, "conductivity_over_relaxation_time_1e18_per_ohm_m_s": {"300 K": [0.052, 0.52, 5.1, 47], "600 K": [0.13, 0.51, 4.9, 45], "900 K": [0.97, 1.1, 4.7, 43]}, "conductivity_over_relaxation_time_by_axis_1e18_per_ohm_m_s": {"a": {"300 K": [0.041, 0.41, 4.1, 38], "600 K": [0.098, 0.41, 3.9, 37], "900 K": [0.76, 0.9, 3.8, 36]}, "c": {"300 K": [0.073, 0.73, 7.2, 66], "600 K": [0.19, 0.71, 6.8, 61], "900 K": [1.4, 1.6, 6.3, 56]}}, "undoped_seebeck_coefficient_microvolt_per_K": {"300 K": -301, "600 K": -213, "900 K": -176}, "undoped_seebeck_coefficient_with_scattering_by_density_of_states_microvolt_per_K": {"300 K": 158, "600 K": -1, "900 K": -30}, "undoped_seebeck_coefficient_by_axis_microvolt_per_K": {"a": {"300 K": -408, "600 K": -269, "900 K": -213}, "c": {"300 K": -200, "600 K": -157, "900 K": -135}}, "undoped_conductivity_over_relaxation_time_1e18_per_ohm_m_s": {"300 K": 0.00039, "600 K": 0.11, "900 K": 0.96}, "undoped_conductivity_over_relaxation_time_by_axis_1e18_per_ohm_m_s": {"a": {"300 K": 0.00029, "600 K": 0.082, "900 K": 0.75}, "c": {"300 K": 0.0006, "600 K": 0.16, "900 K": 1.4}}, "undoped_carriers_of_each_sign_per_cm3": {"300 K": 4800000000000000.0, "600 K": 1.4e+18, "900 K": 1.4e+19}, "fermi_level_above_the_conduction_band_bottom_eV": {"300 K": [-0.11, -0.05, 0.02, 0.17], "600 K": [-0.24, -0.15, -0.03, 0.15], "900 K": [-0.26, -0.24, -0.1, 0.12]}, "conductivity_mass_in_electron_masses": {"300 K": [0.54, 0.54, 0.55, 0.59], "600 K": [0.57, 0.57, 0.58, 0.62], "900 K": [0.62, 0.62, 0.62, 0.66]}, "seebeck_mass_in_electron_masses": {"300 K": [1.9, 1.9, 2.0, 2.2], "600 K": [2.1, 2.1, 2.1, 2.4], "900 K": [2.3, 2.3, 2.3, 2.5]}, "highest_power_factor_over_relaxation_time_1e10_W_per_m_K2_s": {"300 K": 21, "600 K": 71, "900 K": 130}, "doping_at_that_power_factor_per_cm3": {"300 K": 3e+20, "600 K": 1e+21, "900 K": 1e+21}, "seebeck_coefficient_at_that_power_factor_microvolt_per_K": {"300 K": -127, "600 K": -126, "900 K": -171}, "gap_of_these_bands_eV": 0.47}, "ground_state": {"method": "r²SCAN", "program": "dft", "energy_above_hull_meV_per_atom": 0, "magnetic_order": "none"}, "notes_on_the_results": {"notes": ["The undoped crystal's own electrons and holes change the coefficient by 10 μV/K or more up to 10¹⁹ per cm³ at 600 K and up to 10²⁰ at 900 K, and the second set's often at heavier doping and lower temperature too. Those values hang on the gap, and on giving electrons and holes the same relaxation time. r²SCAN usually makes a gap too narrow. HSE06 gives these bands a gap of 1.19 eV.", "The bands have a gap of 0.47 eV, against a gap of 0.57 eV without spin–orbit coupling.", "Within 0.3 eV of their bottom, the conduction bands have minima at a point near k = (0, 0.33, 0.87) (6 valleys) and at a point near k = (0.25, 0.25, 0) (6 valleys, 0.25 eV higher). Here k is in the reciprocal axes of the conventional cell. Valleys with a barrier of under 15 meV between them count as one.", "The undoped values hang on the gap, and the coefficient above all on the assumption that electrons and holes have the same relaxation time. At 300 K the two sets disagree even in its sign, so the bands alone don't settle it. At 300 K they hold only for a perfect crystal, since a real one's defects can outnumber so few carriers.", "The highest power factor is sought among the dopings of 10¹⁷ to 10²¹ per cm³ that give the coefficient the carriers' own sign, and leave the Fermi level within 0.5 eV of the gap. At 600 and 900 K it is still rising at one of those limits.", "The remaining notes are on the crystal's structure and ground state.", "At its size, the gap in r²SCAN is typically 20 to 40% too narrow, by our tests, and can be under half the real one."]}, "run_times": {"this_property": ["r²SCAN+SOC single point with band energies (4 atoms, 338 k-points, bands at 80 k-points): 23 s on 4 vCPUs (Intel Xeon).", "r²SCAN+SOC single point with band energies, 2 runs (4 atoms, 338 k-points): 6 s (bands at 133 k-points) and 14 s (bands at 230 k-points) on 16 vCPUs.", "BoltzTraP2, band interpolation and Boltzmann transport (4 atoms, 5 bands, 403 irreducible k-points): 9 s on 4 vCPUs (AMD EPYC).", "BoltzTraP2, band interpolation and search for valleys (4 atoms, 5 bands, 403 irreducible k-points): 7 s on 4 vCPUs (AMD EPYC).", "Together these used 7.9 vCPU-minutes."]}}